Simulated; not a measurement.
{"formula": "La2Fe2P2N", "space_group": "C2/m", "property": "electric field gradients and quadrupole couplings", "method": {"name": "r²SCAN", "program": "dft", "known_error": "In our tests on 74 crystals, none a known magnet or with a U, 83 quadrupole couplings lay typically 10% from the measured ones, but small ones can be far off, and in four salts with nearly degenerate d orbitals Fe's Mössbauer splittings were mostly 1.6 to 3 times too large."}, "notes": ["The gradients are for atoms at rest. Vzz is the tensor's principal value of largest size. A coupling is the size of eQVzz/h, for the isotope's tabulated quadrupole moment Q (Stone, IAEA, INDC(NDS)-0833, 2021).", "The gradients are those of the magnetic state, whose order, uneven filling of the orbitals or slight distortion can give a site a gradient or an asymmetry that the structure's symmetry forbids. Where it makes a site's atoms differ, the largest is given. An NQR line leaves out the hyperfine field of that order, which would split it.", "The remaining notes are on the crystal's structure and ground state.", "r²SCAN can give a metal moments that are too large, or that the real one lacks, and can choose the wrong order.", "r²SCAN puts the magnetic metals Cr, Fe and Co too low in energy beside many of their compounds, so this crystal's energy above the hull may be too high."], "caution": "Some of these results are doubtful; see the notes after them.", "values": {"sites": {"La": {"Vzz_1e21_V_per_m2": -3.72, "asymmetry": 0.48, "isotope": "139La", "quadrupole_coupling_size_MHz": 18.5, "highest_NQR_line_MHz": 3.88}, "Fe": {"Vzz_1e21_V_per_m2": 2.27, "asymmetry": 0.67}, "P": {"Vzz_1e21_V_per_m2": -0.61, "asymmetry": 0.64}, "N": {"Vzz_1e21_V_per_m2": 0.19, "asymmetry": 0.91, "Vzz_axis": "at 76° to its shortest bond (to Fe)", "isotope": "14N", "quadrupole_coupling_size_MHz": 0.096, "highest_NQR_line_MHz": 0.094}}}, "structure": {"cell": {"a": 11.055, "b": 3.824, "c": 6.931, "beta": 123.29}, "sites": [["La", "4i", 0.4452, 0, 0.7002], ["Fe", "4i", 0.1928, 0, 0.0783], ["P", "4i", 0.1858, 0, 0.7311], ["N", "2a", 0, 0, 0]], "relaxed_in": "r²SCAN", "starting_structure": "a calculated one, made by putting other elements into a structure from the Materials Project or the Crystallography Open Database and relaxing it with the learned potential PET-OMat"}, "ground_state": {"method": "r²SCAN", "program": "dft", "energy_above_hull_meV_per_atom": 67, "magnetic_order": "antiferromagnetic"}, "notes_on_the_results": {"notes": ["By Löwdin's projections, N's p orbital along the axis of Vzz holds 1.40 electrons, and the two across it 1.41 each on average. These counts move charge from anions to cations, so they compare only between sites with like neighbours, and to about 0.03 electron. In our tests an imbalance of under 0.2 electron followed the gradient poorly.", "At La, Fe and P, a coarser mesh of k-points may change the gradient by up to a quarter, or by 0.04 × 10²¹ V/m² where it is small.", "Where the asymmetry is near 1, Vzz's sign and axis say little.", "The remaining notes are on the crystal's structure and ground state.", "In its magnetic order, a distortion strains the crystal by up to 0.6% and shifts atoms by up to 0.02 Å, which is averaged out in the structure that is given."]}, "run_times": {"this_property": ["r²SCAN single point with electric field gradients, 2 runs (14 atoms, spin-polarised): 1.8 min (384 k-points) and 2.0 min (864 k-points) on 16 vCPUs (AMD EPYC).", "r²SCAN single point (14 atoms, 384 k-points, spin-polarised): 2.5 min on 16 vCPUs (AMD EPYC).", "Together these used 1.7 vCPU-hours."]}}